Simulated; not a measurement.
{"formula": "CePa2O7", "space_group": "R-3m", "property": "refractive index and optical absorption", "method": {"name": "r²SCAN by independent particles, moved to HSE06's gap, without excitons, local fields, phonons or spin–orbit coupling", "program": "dft", "known_error": "In our tests on 54 crystals with direct gaps over 1.2 eV, it missed the refractive index measured below the gap by 3% on average, while Abbe numbers were about a quarter too high, and absorption near the edge was often only half the measured."}, "notes": ["The onsets share the error of HSE06's gap. In our three tests on gaps that end in an empty f level, HSE06 without spin–orbit coupling lay 0 to 1.1 eV above the measured optical gap.", "Coordinates of k are in the reciprocal axes of the conventional cell.", "The remaining notes are on the crystal's structure and ground state.", "Few compounds of Pa have been made, so a missing competing phase is likelier than usual.", "Where empty 5f levels set the gap, that in r²SCAN can be far narrower than a hybrid functional's, and we haven't tested it against measurement.", "With spin–orbit coupling a gap in r²SCAN is usually too narrow, so it needn't be nearer the real one than the gap without."], "caution": "Some of these results are doubtful; see the notes after them.", "values": {"refractive_index_at_long_wavelengths": 2.32, "electronic_permittivity": 5.37, "refractive_index_at_589_nm": 2.42, "refractive_index_at_589_nm_by_polarisation": {"across c": 2.39, "along c": 2.49}, "birefringence_at_long_wavelengths": 0.072, "birefringence_at_589_nm": 0.095, "abbe_number": 15, "onset_of_direct_absorption_at_1_per_μm_eV": 3.03, "onset_above_band_gap_eV": 0.09, "onset_of_direct_absorption_at_10_per_μm_eV": 3.58, "direct_absorption_at_589_nm_per_μm": 0, "efficiency_of_an_ideal_solar_cell_0.5_μm_thick_by_direct_absorption_percent": 4.0}, "structure": {"cell": {"a": 3.866, "c": 31.362}, "sites": [["Ce", "3a", 0, 0, 0], ["Pa", "6c", 0, 0, 0.4334], ["O", "3b", 0, 0, 0.5], ["O", "6c", 0, 0, 0.0737], ["O", "6c", 0, 0, 0.2212], ["O", "6c", 0, 0, 0.3588]], "relaxed_in": "r²SCAN", "starting_structure": "a calculated one from the Alexandria database"}, "ground_state": {"method": "r²SCAN", "program": "dft", "energy_above_hull_meV_per_atom": 0, "magnetic_order": "none"}, "notes_on_the_results": {"notes": ["Every transition is moved up by 1.27 eV, which makes the least direct gap 3.00 eV, as in HSE06. The band gap in HSE06 is 2.94 eV, and without phonons nothing is absorbed between the two.", "The transition across r²SCAN's least direct gap, at the zone-boundary point k = (0, 0.5, 1), is forbidden or nearly so: its Kane energy 2|p|²/m is under 0.01 eV. No transition at that point up to 3.0 eV higher has a mean Kane energy of 1 eV.", "Some polarisation reaches 1 per μm at 3.00 eV, and at 3.16 eV all of them do, a spread of 0.16 eV. By axis, it is first reached at 3.16 eV across c and 3.00 eV along c.", "Up to 10 eV, the mean ε₂, smoothed by 0.1 eV, has peaks of 3.2 at 3.9 eV, 4.5 at 5.0 eV and 7.2 at 5.8 eV.", "Sunlight (AM1.5G) offers 2.2 mA/cm² above the band gap of 2.94 eV, of which a film 500 nm thick on a mirror, with no reflection at its front, absorbs 1.6 by direct transitions. With only the radiative loss of a perfect absorber with that gap, a film's efficiency would be 4.0%.", "If p, d or f levels of Pa form a band edge, spin–orbit coupling mixes them, which can brighten a weak or forbidden transition, though not one that parity forbids, and can shrink the spread between polarisations. r²SCAN misplaces the f levels of Ce and Pa, so the transitions from or to them are unreliable.", "Spin–orbit coupling, which is left out, narrows the least direct gap by 0.12 eV, and may move the onsets by as much."]}, "run_times": {"this_property": ["HSE06 single point with band energies (10 atoms, 100 k-points, bands at 3 k-points): 14 min on 16 vCPUs (Intel Xeon).", "r²SCAN single point with independent-particle optics (10 atoms, 128 k-points, 106 bands, k·p interpolation between the k-points): 41 s on 4 vCPUs (Intel Xeon).", "r²SCAN single point with independent-particle optics (10 atoms, 128 k-points, 1 k-point for the optics, 51 empty bands): 23 s on 4 vCPUs (Intel Xeon).", "Together these used 3.9 vCPU-hours."]}}